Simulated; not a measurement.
{"formula": "Cs2HAsO4·2H2O", "space_group": "P2_1/c", "property": "electric field gradients and quadrupole couplings", "method": {"name": "r²SCAN", "program": "dft", "known_error": "In our tests on 74 crystals, 83 quadrupole couplings of various elements lay typically 10% from the measured ones, and within 25% four times in five, though small ones can be far off."}, "notes": ["The gradients are for atoms at rest. Vzz is the tensor's principal value of largest size. A coupling is the size of eQVzz/h, for the isotope's tabulated quadrupole moment Q (Stone, IAEA, INDC(NDS)-0833, 2021). A site's number counts its element's sites in the structure's order.", "Our tests had no ²H. Where water or a CH₃, NH₃ or NH₄ group turns, a measured coupling is an average, and can be far smaller.", "The remaining notes are on the crystal's structure and ground state.", "The gap in r²SCAN is typically 20 to 30% too narrow, by our tests."], "caution": "Some of these results are doubtful; see the notes after them.", "structure": {"cell": {"a": 7.787, "b": 14.315, "c": 8.196, "beta": 118.1}, "sites": [["Cs", "4e", 0.2409, 0.2322, 0.2448], ["Cs", "4e", 0.2491, 0.5803, 0.7528], ["H", "4e", 0.1481, 0.0791, 0.454], ["H", "4e", 0.1829, 0.0264, 0.8792], ["H", "4e", 0.2758, 0.7359, 0.4866], ["H", "4e", 0.3212, 0.0287, 0.6223], ["H", "4e", 0.3544, 0.0772, 0.0488], ["As", "4e", 0.2463, 0.6405, 0.2398], ["O", "4e", 0.0744, 0.5763, 0.2558], ["O", "4e", 0.1481, 0.7174, 0.0647], ["O", "4e", 0.2167, 0.0831, 0.9562], ["O", "4e", 0.2856, 0.0861, 0.5472], ["O", "4e", 0.3672, 0.7058, 0.4452], ["O", "4e", 0.4247, 0.5768, 0.2355]], "relaxed_in": "r²SCAN", "starting_structure": "a measured one from the Crystallography Open Database"}, "values": {"sites": {"Cs1": {"Vzz_1e21_V_per_m2": 10.3, "asymmetry": 0.01, "isotope": "133Cs", "quadrupole_coupling_size_MHz": 0.855, "highest_NQR_line_MHz": 0.183}, "Cs2": {"Vzz_1e21_V_per_m2": 3.73, "asymmetry": 0.5, "isotope": "133Cs", "quadrupole_coupling_size_MHz": 0.309, "highest_NQR_line_MHz": 0.065}, "H1": {"Vzz_1e21_V_per_m2": 3.24, "asymmetry": 0.13, "isotope": "2H", "quadrupole_coupling_size_MHz": 0.224, "highest_NQR_line_MHz": 0.175}, "H2": {"Vzz_1e21_V_per_m2": 3.2, "asymmetry": 0.15, "isotope": "2H", "quadrupole_coupling_size_MHz": 0.221, "highest_NQR_line_MHz": 0.174}, "H3": {"Vzz_1e21_V_per_m2": 2.21, "asymmetry": 0.13, "isotope": "2H", "quadrupole_coupling_size_MHz": 0.153, "highest_NQR_line_MHz": 0.12}, "H4": {"Vzz_1e21_V_per_m2": 3.2, "asymmetry": 0.15, "isotope": "2H", "quadrupole_coupling_size_MHz": 0.221, "highest_NQR_line_MHz": 0.174}, "H5": {"Vzz_1e21_V_per_m2": 3.31, "asymmetry": 0.13, "isotope": "2H", "quadrupole_coupling_size_MHz": 0.229, "highest_NQR_line_MHz": 0.179}, "As": {"Vzz_1e21_V_per_m2": 10.2, "asymmetry": 0.07, "Vzz_axis": "towards a neighbouring O", "isotope": "75As", "quadrupole_coupling_size_MHz": 76.5, "highest_NQR_line_MHz": 38.3}, "O1": {"Vzz_1e21_V_per_m2": 12.6, "asymmetry": 0.08, "isotope": "17O", "quadrupole_coupling_size_MHz": 7.79, "highest_NQR_line_MHz": 2.33}, "O2": {"Vzz_1e21_V_per_m2": 12.6, "asymmetry": 0.1, "isotope": "17O", "quadrupole_coupling_size_MHz": 7.82, "highest_NQR_line_MHz": 2.34}, "O3": {"Vzz_1e21_V_per_m2": -13.1, "asymmetry": 0.85, "isotope": "17O", "quadrupole_coupling_size_MHz": 8.08, "highest_NQR_line_MHz": 2.19}, "O4": {"Vzz_1e21_V_per_m2": -13.0, "asymmetry": 0.84, "isotope": "17O", "quadrupole_coupling_size_MHz": 8.05, "highest_NQR_line_MHz": 2.18}, "O5": {"Vzz_1e21_V_per_m2": 11.5, "asymmetry": 0.92, "isotope": "17O", "quadrupole_coupling_size_MHz": 7.15, "highest_NQR_line_MHz": 1.91}, "O6": {"Vzz_1e21_V_per_m2": 12.7, "asymmetry": 0.17, "isotope": "17O", "quadrupole_coupling_size_MHz": 7.84, "highest_NQR_line_MHz": 2.34}}}, "ground_state": {"method": "r²SCAN", "program": "dft", "energy_above_hull_meV_per_atom": 0, "magnetic_order": "none"}, "notes_on_the_results": {"notes": ["Among the atoms of As, Vzz lies along 2 different directions.", "By Löwdin's projections, As's p orbital along the axis of Vzz holds 0.68 electrons, and the two across it 0.67 each on average. These counts move charge from anions to cations, so they compare only between sites with like neighbours, and to about 0.03 electron. In our tests an imbalance of under 0.2 electron followed the gradient poorly.", "Where the asymmetry is near 1, Vzz's sign and axis say little."]}, "run_times": {"this_property": ["r²SCAN single point with electric field gradients (56 atoms, 60 k-points): 26 s on 16 vCPUs (AMD EPYC).", "r²SCAN single point (56 atoms, 60 k-points): 50 s on 16 vCPUs (AMD EPYC).", "Together these used 20 vCPU-minutes."]}}